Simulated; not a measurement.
{"formula": "TlRe3S4Cl2", "space_group": "P-1", "property": "electric field gradients and quadrupole couplings", "method": {"name": "r²SCAN+rVV10", "program": "dft", "known_error": "In our tests on 74 crystals, 83 quadrupole couplings of various elements lay typically 10% from the measured ones, and within 25% four times in five, though small ones can be far off."}, "notes": ["The gradients are for atoms at rest. Vzz is the tensor's principal value of largest size. A coupling is the size of eQVzz/h, for the isotope's tabulated quadrupole moment Q (Stone, IAEA, INDC(NDS)-0833, 2021). A site's number counts its element's sites in the structure's order. The gradients are calculated with harder PAW data than usual, which can change the gradients at elements other than Re by about a tenth.", "Spin–orbit coupling is left out, which can move the gradients at and beside Tl and Re. In our tests it moved some heavy elements' by next to nothing, and Bi's in Bi₂Se₃ by over half.", "The remaining notes are on the crystal's structure and ground state.", "The gap in r²SCAN+rVV10 is typically 20 to 30% too narrow, by our tests."], "caution": "Some of these results are doubtful; see the notes after them.", "values": {"sites": {"Tl1": {"Vzz_1e21_V_per_m2": 8.99, "asymmetry": 0.46}, "Tl2": {"Vzz_1e21_V_per_m2": 8.11, "asymmetry": 0.34}, "Re1": {"Vzz_1e21_V_per_m2": -6.04, "asymmetry": 0.9, "Vzz_axis": "towards a neighbouring Cl", "isotope": "187Re", "quadrupole_coupling_size_MHz": 283, "highest_NQR_line_MHz": 76.2}, "Re2": {"Vzz_1e21_V_per_m2": -4.44, "asymmetry": 0.29, "Vzz_axis": "towards a neighbouring Cl", "isotope": "187Re", "quadrupole_coupling_size_MHz": 208, "highest_NQR_line_MHz": 61.5}, "Re3": {"Vzz_1e21_V_per_m2": 11.8, "asymmetry": 0.47, "Vzz_axis": "at 14° to its shortest bond (to S)", "isotope": "187Re", "quadrupole_coupling_size_MHz": 556, "highest_NQR_line_MHz": 160}, "Re4": {"Vzz_1e21_V_per_m2": 10.8, "asymmetry": 0.84, "Vzz_axis": "at 17° to its shortest bond (to S)", "isotope": "187Re", "quadrupole_coupling_size_MHz": 507, "highest_NQR_line_MHz": 138}, "Re5": {"Vzz_1e21_V_per_m2": -5.19, "asymmetry": 0.27, "Vzz_axis": "towards a neighbouring Cl", "isotope": "187Re", "quadrupole_coupling_size_MHz": 243, "highest_NQR_line_MHz": 72.0}, "Re6": {"Vzz_1e21_V_per_m2": -5.87, "asymmetry": 0.74, "Vzz_axis": "towards a neighbouring Cl", "isotope": "187Re", "quadrupole_coupling_size_MHz": 275, "highest_NQR_line_MHz": 76.1}, "S1": {"Vzz_1e21_V_per_m2": -4.36, "asymmetry": 0.71, "isotope": "33S", "quadrupole_coupling_size_MHz": 7.32, "highest_NQR_line_MHz": 3.96}, "S2": {"Vzz_1e21_V_per_m2": 2.03, "asymmetry": 0.5, "isotope": "33S", "quadrupole_coupling_size_MHz": 3.4, "highest_NQR_line_MHz": 1.77}, "S3": {"Vzz_1e21_V_per_m2": -1.21, "asymmetry": 0.24, "isotope": "33S", "quadrupole_coupling_size_MHz": 2.03, "highest_NQR_line_MHz": 1.02}, "S4": {"Vzz_1e21_V_per_m2": -1.42, "asymmetry": 0.32, "isotope": "33S", "quadrupole_coupling_size_MHz": 2.38, "highest_NQR_line_MHz": 1.21}, "S5": {"Vzz_1e21_V_per_m2": -1.27, "asymmetry": 0.41, "isotope": "33S", "quadrupole_coupling_size_MHz": 2.13, "highest_NQR_line_MHz": 1.1}, "S6": {"Vzz_1e21_V_per_m2": -1.03, "asymmetry": 0.77, "isotope": "33S", "quadrupole_coupling_size_MHz": 1.73, "highest_NQR_line_MHz": 0.946}, "S7": {"Vzz_1e21_V_per_m2": 2.24, "asymmetry": 0.35, "isotope": "33S", "quadrupole_coupling_size_MHz": 3.76, "highest_NQR_line_MHz": 1.92}, "S8": {"Vzz_1e21_V_per_m2": -4.31, "asymmetry": 0.86, "isotope": "33S", "quadrupole_coupling_size_MHz": 7.22, "highest_NQR_line_MHz": 4.04}, "Cl1": {"Vzz_1e21_V_per_m2": 14.9, "asymmetry": 0.33, "isotope": "35Cl", "quadrupole_coupling_size_MHz": 29.3, "highest_NQR_line_MHz": 14.9}, "Cl2": {"Vzz_1e21_V_per_m2": 14.2, "asymmetry": 0.64, "isotope": "35Cl", "quadrupole_coupling_size_MHz": 28.0, "highest_NQR_line_MHz": 14.9}, "Cl3": {"Vzz_1e21_V_per_m2": 14.8, "asymmetry": 0.52, "isotope": "35Cl", "quadrupole_coupling_size_MHz": 29.3, "highest_NQR_line_MHz": 15.3}, "Cl4": {"Vzz_1e21_V_per_m2": 15.4, "asymmetry": 0.23, "isotope": "35Cl", "quadrupole_coupling_size_MHz": 30.4, "highest_NQR_line_MHz": 15.3}}}, "structure": {"cell": {"a": 6.361, "b": 8.745, "c": 16.317, "alpha": 94.76, "beta": 92.77, "gamma": 96.38}, "sites": [["Tl", "2i", 0.0342, 0.4927, 0.3527], ["Tl", "2i", 0.4558, -0.0026, 0.1677], ["Re", "2i", 0.0384, 0.3101, 0.9489], ["Re", "2i", 0.0775, 0.5943, 0.9078], ["Re", "2i", 0.2245, 0.9234, 0.5047], ["Re", "2i", 0.2752, 0.5256, 0.0397], ["Re", "2i", 0.429, 0.1076, 0.4124], ["Re", "2i", 0.4602, 0.1648, 0.5734], ["S", "2i", 0.1467, 0.1962, 0.4903], ["S", "2i", 0.1515, 0.6127, 0.1698], ["S", "2i", 0.2127, 0.8745, 0.3573], ["S", "2i", 0.2211, 0.2646, 0.0753], ["S", "2i", 0.2692, 0.9807, 0.6514], ["S", "2i", 0.2935, 0.7851, -0.0008], ["S", "2i", 0.3433, 0.6756, 0.5188], ["S", "2i", 0.3573, 0.4313, 0.8974], ["Cl", "2i", 0.0783, 0.0651, 0.8786], ["Cl", "2i", 0.1876, 0.7154, 0.7881], ["Cl", "2i", 0.3257, 0.243, 0.2981], ["Cl", "2i", 0.4116, 0.3761, 0.671]], "relaxed_in": "r²SCAN+rVV10", "starting_structure": "a calculated one from the Materials Project"}, "ground_state": {"method": "r²SCAN+rVV10", "program": "dft", "energy_above_hull_meV_per_atom": 0, "magnetic_order": "none"}, "notes_on_the_results": {"notes": ["By Löwdin's projections, Re1's d orbitals hold 5.77 electrons, and dxy + dx²−y² − (dxz + dyz)/2 − dz² is +0.05, with z along the axis of Vzz; Re3's d orbitals hold 5.85 electrons, and dxy + dx²−y² − (dxz + dyz)/2 − dz² is +0.04, with z along the axis of Vzz; Re4's d orbitals hold 5.86 electrons, and dxy + dx²−y² − (dxz + dyz)/2 − dz² is +0.05, with z along the axis of Vzz. These counts move charge from anions to cations, so they compare only between sites with like neighbours, and to about 0.03 electron. A positive imbalance makes Vzz more positive, but uneven p orbitals, which aren't counted, often outweigh it.", "Where the asymmetry is near 1, Vzz's sign and axis say little."]}, "run_times": {"this_property": ["r²SCAN+rVV10 single point with electric field gradients (40 atoms, 50 k-points, 800 eV cutoff): 5.3 min on 16 vCPUs (AMD EPYC).", "r²SCAN+rVV10 single point (40 atoms, 50 k-points): 51 s on 16 vCPUs (AMD EPYC).", "Together these used 99 vCPU-minutes."]}}